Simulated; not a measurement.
{"formula": "C12H16N2O6S2", "space_group": "P2_1/c", "property": "band gap", "method": {"name": "HSE06, without phonons or spin–orbit coupling, but for the values that name the coupling", "program": "dft", "known_error": ""}, "structure": {"cell": {"a": 11.176, "b": 8.09, "c": 8.289, "beta": 98.52}, "sites": [["C", "4e", 0.0025, 0.1229, 0.2816], ["C", "4e", 0.0623, 0.012, 0.0334], ["C", "4e", 0.0914, 0.08, 0.192], ["C", "4e", 0.1201, 0.601, 0.2823], ["C", "4e", 0.1513, 0.5346, 0.4353], ["C", "4e", 0.4533, 0.5486, 0.0381], ["H", "4e", 0.0266, 0.1743, 0.4027], ["H", "4e", 0.1905, 0.6373, 0.2127], ["H", "4e", 0.1851, 0.0983, 0.2433], ["H", "4e", 0.4048, 0.0294, 0.6138], ["H", "4e", 0.3882, 0.607, 0.9444], ["H", "4e", 0.4262, 0.2458, 0.4191], ["H", "4e", 0.4388, 0.1365, 0.2512], ["H", "4e", 0.4488, 0.7639, 0.1701], ["O", "4e", 0.3241, 0.1733, 0.0363], ["O", "4e", 0.3326, 0.5959, 0.663], ["O", "4e", 0.3748, 0.5686, 0.3835], ["N", "4e", 0.486, 0.1814, 0.3575], ["S", "4e", 0.3073, -0.0058, 1.0073]], "relaxed_in": "r²SCAN+rVV10", "starting_structure": "a measured one from the Crystallography Open Database"}, "values": {"band_gap_eV": 3.8, "gap_type": "direct", "valence_top_at": "Γ", "conduction_bottom_at": "Γ", "least_direct_gap_eV": 3.8, "band_gap_with_spin_orbit_eV": 3.8}, "ground_state": {"method": "r²SCAN+rVV10", "program": "dft", "energy_above_hull_meV_per_atom": 160, "band_gap_eV": 3.12, "magnetic_order": "none"}, "notes_on_the_results": {"notes": ["Spin–orbit coupling doesn't change the gap in r²SCAN on this structure, and so is taken not to change HSE06's."]}, "run_times": {"this_property": ["HSE06 single point with band energies (76 atoms, 8 k-points, bands at 4 k-points): 32 s on 32 vCPUs (Intel Xeon).", "r²SCAN single point, 2 runs (76 atoms): 8 s (18 k-points) and 19 s (60 k-points) on 16 vCPUs (AMD EPYC).", "r²SCAN single point with band energies, 2 runs (76 atoms, 18 k-points): 10 s (bands at 5 k-points) and 23 s (bands at 59 k-points) on 16 vCPUs (AMD EPYC).", "r²SCAN+SOC single point with band energies (76 atoms, 18 k-points, with a search for the band edges over many further k-points): 33 s on 16 vCPUs (AMD EPYC).", "Together these used 42 vCPU-minutes.", "Of these, the runs added for a study of the band edges with spin–orbit coupling (methods run: r²SCAN, r²SCAN+SOC) used 25 vCPU-minutes.", "A calculation may also rest on runs that weren't added for it."]}}